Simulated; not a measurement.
{"formula": "K3Np3SnS8", "space_group": "R-3m", "property": "Bader charges", "method": {"name": "r²SCAN+rVV10, with Bader's analysis of the density", "program": "our DFT code", "known_error": "In our tests on over 100 crystals, our DFT code's and VASP's mean charges of an element differed by 0.01 e in the median, and by about 0.3 e at most, in perchlorates, where our DFT code's match a calculation with all the electrons."}, "notes": ["Sites are numbered by element in the order of the structure's list, and are given only where an element's atoms differ by 0.05 e or more.", "A Bader charge is not an oxidation state: in a salt it's usually smaller, and in an alloy it also counts how the atoms share the space.", "Our own script averages the atoms' charges, and gives any maximum of the density on a bond between two like atoms of a non-metal or metalloid to those atoms.", "Electrons between the atoms, as in an electride, count as an atom's unless the density has a maximum there.", "The values leave out spin–orbit coupling.", "The remaining notes are on the crystal's structure and ground state.", "A partly filled 5f shell has several states in r²SCAN, and a calculation can end in one that is up to 0.1 eV per atom above the lowest, with another gap and another ranking of the magnetic orders.", "The ground state's moments on neptunium are the spins alone, without the orbital moments that spin–orbit coupling brings. The real moments on neptunium, and their order, may be quite different, or they may vanish.", "r²SCAN+rVV10 can give a metal moments that are too large, or that the real one lacks, and can choose the wrong order."], "caution": "The crystal's structure or ground state is in some doubt; see the notes after the results.", "values": {"mean_charges_e": {"K": 0.82, "Np": 1.92, "Sn": 1.46, "S": -1.21}, "charges_of_unlike_sites_e": {"S1": -1.29, "S2": -1.18}, "mean_basin_volumes_Å3": {"K": 21.5, "Np": 20.9, "Sn": 17.0, "S": 33.0}}, "structure": {"cell": {"a": 8.13, "c": 21.927}, "sites": [["K", "9d", 0.5, 0, 0.5], ["Np", "9e", 0.5, 0, 0], ["Sn", "3a", 0, 0, 0], ["S", "6c", 0, 0, 0.2647], ["S", "18h", 0.173, 0.827, 0.6012]], "relaxed_in": "r²SCAN+rVV10", "starting_structure": "a calculated one from the Alexandria database"}, "ground_state": {"method": "r²SCAN+rVV10", "program": "our DFT code", "energy_above_hull_meV_per_atom": 38, "magnetic_order": "ferromagnetic", "kind_of_order_is_decided_in_this_method": false}, "notes_on_the_results": {"notes": ["The basins leave out 2% of the cell, where the density is under 0.001 electrons per bohr³.", "The remaining notes are on the crystal's structure and ground state.", "The magnetic order is undecided, since the lowest states are too close to rank with confidence.", "The ground state's Fermi level lies about 0.7 eV below a gap of about 0.5 eV, with 2 holes between them for every 15 atoms. r²SCAN puts the filled 5f levels of neptunium too high and the empty ones too low, which can close a gap, and then makes its magnetic order unreliable.", "Spin–orbit coupling takes the ground state's density of states at the Fermi level from 0.32 to 0.42 per eV per atom."]}, "run_times": {"this_property": ["Our DFT code, r²SCAN+rVV10 single point with Bader charges (15 atoms, 6×6×6 k-mesh, spin-polarised): 2.5 min on 16 vCPUs (Intel Xeon)."]}}